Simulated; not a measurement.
{"formula": "MgZnGe2O6", "space_group": "C2/c", "property": "spin–orbit splittings at the band edges", "method": {"name": "r²SCAN with spin–orbit coupling", "program": "dft", "known_error": "In our tests on 11 semiconductors with no atom heavier than tellurium, r²SCAN's split-off energies were typically 5% under the measured ones (in Carrier and Wei, arXiv:cond-mat/0403409), while its gaps are usually too narrow, and its spin splittings have had only one test against measurement (Sakano et al., arXiv:1205.3005)."}, "notes": ["The bands, and so the gap, were made self-consistent with spin–orbit coupling, with no atom moved.", "The crystal has an inversion, which with time reversal keeps every level twofold, so no band's spins are split.", "Coordinates of k are in the reciprocal axes of the conventional cell.", "The remaining notes are on the crystal's structure and ground state.", "The gap in r²SCAN is typically 20 to 30% too narrow, by our tests."], "values": {"r²SCAN_gap_without_the_coupling_eV": 3.22, "r²SCAN_gap_with_the_coupling_eV": 3.22, "valence_top_at": "zone-boundary point k = (1, 0, 0)", "conduction_bottom_at": "Γ", "valence_spin_splitting_meV": 0, "valence_spin_splitting_coefficient_α_eV_Å": 0, "conduction_spin_splitting_meV": 0, "conduction_spin_splitting_coefficient_α_eV_Å": 0}, "structure": {"cell": {"a": 9.701, "b": 9.017, "c": 5.175, "beta": 102.51}, "sites": [["Mg", "4e", 0, 0.0931, 0.25], ["Zn", "4e", 0, 0.7343, 0.25], ["Ge", "8f", 0.1998, 0.4067, 0.2802], ["O", "8f", 0.1164, 0.0873, 0.6323], ["O", "8f", 0.1168, 0.2551, 0.1152], ["O", "8f", 0.1401, 0.4327, 0.5823]], "relaxed_in": "r²SCAN", "starting_structure": "a calculated one from the Alexandria database"}, "ground_state": {"method": "r²SCAN", "program": "dft", "energy_above_hull_meV_per_atom": 20, "magnetic_order": "none"}, "notes_on_the_results": {"notes": ["Without the coupling, neither edge is a threefold level that lies clear of the other bands, so no split-off energy is given."]}, "run_times": {"this_property": ["r²SCAN+SOC single point with band energies (20 atoms, 48 k-points, with a search for the band edges over many further k-points): 16 s on 16 vCPUs (AMD EPYC)."]}}